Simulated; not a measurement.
{"formula": "YCu7O12", "space_group": "Im-3", "property": "surface energy and band edges", "of": {"face": "(1 0 0)", "termination": "half a plane of Cu, with 2 O at 0.42 Å beneath it as cut"}, "method": {"name": "r²SCAN on a slab, with HSE06 for the band edges that are marked so", "program": "dft", "known_error": "Magnets with a gap are untested, and on ten faces of other crystals ionisation energies were on average 0.8 eV too low in r²SCAN and 0.4 eV off in HSE06, and up to 1.7 and 1.1 too low."}, "notes": ["The slab was started in the crystal's magnetic order, and no other was tried at the face.", "The band edges are the crystal's own, and leave out the face's states in the gap.", "The moments are sizes, for each element's outermost atoms, however deep those lie. Each is within a sphere whose radius is about 0.4 of its atom's shortest bond, so a change in that bond at the face changes the value by that alone.", "The cut leaves half of one plane on each side, and a face that ends in a whole plane can have very different values.", "The cut breaks 23.0 Cu–O (1.94 Å) and 7.7 Y–O (2.54 Å) bonds per nm², for the two new faces together.", "The slab's atoms weren't shaken in DFT, so any distortion that orders the orbitals at the face may have been missed. In our tests with a U on six faces whose ions have a choice of orbitals, shaking lowered two surface energies, by 12 and 23%.", "The slab is bare and stoichiometric. A learned potential (PET-OMat) chose its cut and starting positions, from which r²SCAN relaxed it, with its middle held. A reconstruction may have been missed.", "The remaining notes are on the crystal's structure and ground state.", "r²SCAN can choose the wrong magnetic order, or give one to a crystal that really has none."], "caution": "Some of these results are doubtful; see the notes after them.", "values": {"surface_energy_J_per_m2": 1.57, "ionisation_energy_eV": 6.72, "electron_affinity_eV": 6.27, "ionisation_energy_hse06_eV": 7.79, "electron_affinity_hse06_eV": 5.91, "gap_at_face_eV": 0.12, "filled_surface_states_above_valence_top_eV": 0.2, "empty_surface_states_below_conduction_bottom_eV": 0.13, "tensile_surface_stress_averaged_over_directions_N_per_m": 0.1, "outer_atoms_move_out_from_slab_middle_A": {"Cu": {"least": -0.46, "greatest": -0.24}}, "moment_within_spheres_of_topmost_atoms_μB": {"Cu": 0.23}, "their_moment_within_spheres_in_the_crystal_μB": {"Cu": 0.76}}, "structure": {"cell": {"a": 7.227}, "sites": [["Y", "2a", 0, 0, 0], ["Cu", "6b", 0, 0.5, 0.5], ["Cu", "8c", 0.25, 0.25, 0.25], ["O", "24g", 0, 0.1691, 0.3075]], "relaxed_in": "r²SCAN", "starting_structure": "a calculated one from the Materials Project", "slab": {"atoms": 120, "thickness_A": 21.7, "surface_cell": {"a": 7.23, "b": 7.23, "gamma": 90.0}}}, "ground_state": {"method": "r²SCAN", "program": "dft", "energy_above_hull_meV_per_atom": 24, "magnetic_order": "antiferromagnetic"}, "notes_on_the_results": {"notes": ["Those differ slightly, which adds to the error of any difference between the runs, and can by itself fail a check.", "Relaxing forms new O–O bonds of 1.41 Å.", "It moves O atoms by up to 1.5 Å, so the values are of a face that has rearranged, and may no longer end as it was cut.", "Another cut of this face gives 1.52 J/m², as the mean of its two sides.", "The remaining notes are on the crystal's structure and ground state.", "Without a U, the gap in r²SCAN of a compound with moments on an open d shell can be several times too narrow."]}, "run_times": {"this_property": ["The learned potential PET-OMat, first guess at the structure, which DFT may not use (40 atoms): 10 s on 4 vCPUs (AMD EPYC).", "The learned potential PET-OMat, screening and relaxations of candidate slabs, 5 runs: from 12 s (at most 96 atoms) to 3.2 min (at most 96 atoms, 2 faces) on 16 vCPUs (AMD EPYC), summing to 11 min.", "r²SCAN single point, 23 runs (spin-polarised): from 29 s (40 atoms, 84 k-points) to 40 min (120 atoms, 48 k-points, cell with vacuum) on 16 vCPUs, summing to 3.3 h.", "r²SCAN single point, 8 runs (spin-polarised, cell with vacuum): from 19 min (120 atoms, 48 k-points) to 85 min (240 atoms, 30 k-points) on 32 vCPUs, summing to 5.2 h.", "r²SCAN relaxation in a fixed cell, 14 runs (spin-polarised, cell with vacuum): from 2.9 min (80 atoms, 12 k-points, 5 steps) to 20 min (160 atoms, 6 k-points, 10 steps) on 16 vCPUs (AMD EPYC), summing to 2.7 h.", "r²SCAN relaxation in a fixed cell, 3 runs (12 k-points, spin-polarised, cell with vacuum): from 19 min (160 atoms, 10 steps) to 70 min (240 atoms, 11 steps) on 32 vCPUs, summing to 2.2 h.", "r²SCAN single point with band energies, 4 runs (spin-polarised): from 15 s (40 atoms, 54 k-points, bands at 1 k-point) to 23 min (120 atoms, 48 k-points, bands at 17 k-points, cell with vacuum) on 16 vCPUs (AMD EPYC), summing to 44 min.", "r²SCAN single point with band energies (40 atoms, 3×3×3 k-mesh, bands at 1 k-point, spin-polarised): 19 s on 4 vCPUs (AMD EPYC).", "r²SCAN single point with band energies, 2 runs (240 atoms, 30 k-points, bands at 14 k-points, spin-polarised, cell with vacuum): 60 to 71 min each on 32 vCPUs (Intel Xeon).", "HSE06 single point with band energies (40 atoms, 3×3×3 k-mesh, bands at 3 k-points, spin-polarised): 82 s on 32 vCPUs (AMD EPYC).", "HSE06 single point, 2 runs (80 atoms, 6 k-points, spin-polarised, cell with vacuum): 19 to 25 min each on 16 vCPUs (AMD EPYC).", "HSE06 single point, 2 runs (80 atoms, 9 k-points, spin-polarised, cell with vacuum): 12 min each on 32 vCPUs (AMD EPYC).", "r²SCAN single point, with its SCF unconverged (120 atoms, 12 k-points, spin-polarised, cell with vacuum): 50 min on 16 vCPUs (AMD EPYC).", "r²SCAN single point (120 atoms, 12 k-points, spin-polarised, cell with vacuum): 2.1 h on 32 vCPUs (AMD EPYC).", "Together these used 523 vCPU-hours.", "These runs were for 6 cuts of its faces together."]}}